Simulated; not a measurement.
{"formula": "Cs2MgZnP2", "space_group": "Ibam", "property": "Bader charges", "method": {"name": "r²SCAN+rVV10, with Bader's analysis of the density", "program": "our DFT code", "known_error": "In our tests on over 100 crystals, our DFT code's and VASP's mean charges of an element differed by 0.01 e in the median, and by about 0.3 e at most, in perchlorates, where our DFT code's match a calculation with all the electrons."}, "notes": ["A Bader charge is not an oxidation state: in a salt it's usually smaller, and in an alloy it also counts how the atoms share the space.", "Our own script averages the atoms' charges, and gives any maximum of the density on a bond between two like atoms of a non-metal or metalloid to those atoms."], "caution": "The crystal's structure or ground state is in some doubt; see the notes after the results.", "values": {"mean_charges_e": {"Cs": 0.68, "Mg": 1.61, "Zn": 0.57, "P": -1.77}, "mean_basin_volumes_Å3": {"Cs": 35.9, "Mg": 6.5, "Zn": 14.7, "P": 34.7}}, "structure": {"cell": {"a": 6.154, "b": 17.045, "c": 6.194}, "sites": [["Cs", "8j", 0.2459, 0.3237, 0], ["Mg", "4a", 0, 0, 0.25], ["Zn", "4b", 0.5, 0, 0.25], ["P", "8j", 0.2386, 0.5794, 0]], "relaxed_in": "r²SCAN+rVV10", "starting_structure": "a calculated one from the Alexandria database"}, "ground_state": {"method": "r²SCAN+rVV10", "program": "our DFT code", "energy_above_hull_meV_per_atom": 15, "magnetic_order": "none"}, "notes_on_the_results": {"notes": ["The remaining notes are on the crystal's structure and ground state.", "At its size, the gap in r²SCAN+rVV10 is typically 20 to 40% too narrow, by our tests, and can be under half the real one."]}, "run_times": {"this_property": ["Our DFT code, r²SCAN+rVV10 single point with Bader charges (12 atoms, 120 k-points): 66 s on 4 vCPUs (Intel Xeon)."]}}